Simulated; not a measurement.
{"formula": "Na2ZnPtO4", "space_group": "P2/m", "property": "Bader charges", "method": {"name": "r²SCAN, with Bader's analysis of the density", "program": "our DFT code", "known_error": "In our tests on over 100 crystals, our DFT code's and VASP's mean charges of an element differed by 0.01 e in the median, and by about 0.3 e at most, in perchlorates, where our DFT code's match a calculation with all the electrons."}, "notes": ["Sites are numbered by element in the order of the structure's list, and are given only where an element's atoms differ by 0.05 e or more.", "A Bader charge is not an oxidation state: in a salt it's usually smaller, and in an alloy it also counts how the atoms share the space.", "Our own script averages the atoms' charges, and gives any maximum of the density on a bond between two like atoms of a non-metal or metalloid to those atoms.", "The values leave out spin–orbit coupling.", "The remaining notes are on the crystal's structure and ground state.", "The gap of an oxide of Zn, Cd, In or tetravalent Sn in r²SCAN is often half the real one."], "values": {"mean_charges_e": {"Na": 0.87, "Zn": 1.3, "Pt": 1.52, "O": -1.14}, "charges_of_unlike_sites_e": {"O1": -1.21, "O2": -1.07}, "mean_basin_volumes_Å3": {"Na": 7.6, "Zn": 9.1, "Pt": 12.9, "O": 12.6}}, "structure": {"cell": {"a": 5.422, "b": 3.099, "c": 5.525, "beta": 109.46}, "sites": [["Na", "1a", 0, 0, 0], ["Na", "1e", 0.5, 0.5, 0], ["Zn", "1f", 0, 0.5, 0.5], ["Pt", "1g", 0.5, 0, 0.5], ["O", "2m", 0.2448, 0, 0.7037], ["O", "2n", 0.2826, 0.5, 0.2964]], "relaxed_in": "r²SCAN", "starting_structure": "a calculated one, made by putting other elements into a structure from the Materials Project or the Crystallography Open Database and relaxing it with the learned potential PET-OMat"}, "ground_state": {"method": "r²SCAN", "program": "our DFT code", "energy_above_hull_meV_per_atom": 19, "magnetic_order": "none"}, "run_times": {"this_property": ["Our DFT code, r²SCAN single point with Bader charges (8 atoms, 420 k-points): 12 s on 4 vCPUs (Intel Xeon)."]}}